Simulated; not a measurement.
{"formula": "La5AuSn3", "space_group": "P6_3/mcm", "property": "relaxed structure and formation energy", "method": {"name": "r²SCAN", "program": "dft", "known_error": "On alloys and other crystals with few anions or none in our tests, it missed measured formation enthalpies by 0.05 eV per atom and volumes by 1.5% on average. Its competing phases and elements may have used any of our builds. Put on one zero, their energies agreed within 0.13 meV per atom in nine of ten, but about one magnetic run in fifty ended in another state."}, "notes": ["A learned potential took the relaxation's first steps, and DFT finished it. No distortion of lower symmetry was looked for, except any that an order of spins or orbitals brings, so the crystal may be unstable against one.", "The values with spin–orbit coupling rest on a further run, with no atom moved and the spins started along c. All the others leave it out.", "The hull is built from a list of measured and predicted phases of these elements, in the same method. Most of those were relaxed by a learned potential and then loosely by DFT, which in a few left the potential's cell as it was.", "In our tests the cohesive energies of 22 transition metals missed by 0.4 eV per atom on average, and a compound carries its elements' errors in proportion.", "The states at the Fermi level are averaged over about 0.1 eV.", "A label such as La1 counts that element's sites, in the structure's order.", "The formation energy is relative to double hcp La, fcc Au and grey Sn.", "Our list of phases has no other structure of this formula, so none was compared.", "r²SCAN puts grey tin, the reference for Sn, about 0.1 eV per atom too far below white tin, the metal (against the real difference in Mehl et al., arXiv:2010.07168). So a metal's formation energy can be about 0.1 eV too high for each Sn atom, as our fit to measured intermetallics also finds, with a wide scatter. That changes its energy above the hull only where elemental Sn is a competing phase.", "r²SCAN can give a metal moments that are too large, or that the real one lacks, and can choose the wrong order."], "values": {"formation_energy_eV_per_atom": -0.886, "energy_above_hull_meV_per_atom": 38, "cohesive_energy_eV_per_atom": 4.54, "band_gap_eV": 0.0, "states_at_fermi_level_per_eV_per_atom": 0.62, "unenhanced_sommerfeld_coefficient_mJ_per_K2_per_mol_of_atoms": 1.47, "density_g_per_cm3": 7.21, "volume_Å3_per_atom": 31.93, "magnetic_order": "ferromagnetic", "kind_of_order_is_decided_in_this_method": true, "net_moment_μB_per_formula_unit": 1.89, "formation_energy_with_spin_orbit_eV_per_atom": -0.886, "band_gap_with_spin_orbit_eV": 0.0, "states_at_fermi_level_with_spin_orbit_per_eV_per_atom": 0.72, "dimensions_of_bonding": 3, "is_polar": false, "nearest_neighbours_Å": {"La–Au": 3.14, "La–Sn": 3.31}, "neighbours": {"La1": "6 Sn at 3.50 Å and 8 La (2 at 3.50 and 6 at 4.01 Å)", "La2": "2 Au at 3.14 Å, 5 Sn (2 at 3.31, 1 at 3.39 and 2 at 3.68 Å) and 4 La at 4.01 Å", "Au": "6 La at 3.14 Å and 2 Au at 3.50 Å", "Sn": "9 La at 3.31 to 3.68 Å"}, "lowest_mixture_of_other_formulas": [{"formula": "La4Sn3", "space_group": "I-43d", "share_of_atoms": 0.778, "formation_energy_eV_per_atom": -0.931, "structure_is_by_analogy": true}, {"formula": "LaAu", "space_group": "Cmcm", "share_of_atoms": 0.222, "formation_energy_eV_per_atom": -0.9, "structure_is_from": "the Materials Project"}], "energy_above_that_mixture_meV_per_atom": 38}, "structure": {"cell": {"a": 9.733, "c": 7.007}, "sites": [["La", "4d", "1/3", "2/3", 0], ["La", "6g", 0.2682, 0, 0.25], ["Au", "2b", 0, 0, 0], ["Sn", "6g", 0.617, 0, 0.25]], "relaxed_in": "r²SCAN", "before_relaxation": {"source": "a guess, made by putting other elements into another crystal's structure, and relaxing or resizing it with learned potentials", "space_group": "P6_3/mcm", "cell": {"a": 9.673, "c": 7.157}, "sites": [["La", "4d", "1/3", "2/3", 0], ["La", "6g", 0.2615, 0, 0.25], ["Au", "2b", 0, 0, 0], ["Sn", "6g", 0.6107, 0, 0.25]]}}, "notes_on_the_results": {"notes": ["The relaxed crystal is itself among the listed phases, one built by analogy with a form of Pr₅AuSn₃."]}, "run_times": {"relaxation_and_ground_state": ["The learned potential PET-MAD, first guess at the structure, which DFT may not use (18 atoms): 15 s on 4 vCPUs (AMD EPYC).", "r²SCAN single point, 2 runs (18 atoms): 18 s (80 k-points, light settings) and 39 s (36 k-points, spin-polarised) on 4 vCPUs (AMD EPYC).", "r²SCAN single point, 11 runs (spin-polarised): from 12 s (18 atoms, 80 k-points, light settings) to 6.1 min (36 atoms, 126 k-points) on 16 vCPUs, summing to 17 min.", "r²SCAN relaxation (18 atoms, 96 k-points, spin-polarised, 5 steps): 33 s on 16 vCPUs (AMD EPYC).", "r²SCAN single point, 5 runs (spin-polarised, light settings): from 60 s (18 atoms, 80 k-points) to 5.0 min (36 atoms, 40 k-points) on 16 vCPUs, summing to 14 min.", "r²SCAN single point with band energies (18 atoms, 252 k-points, bands at 68 k-points, spin-polarised): 77 s on 16 vCPUs (AMD EPYC).", "r²SCAN single point with density of states (18 atoms, 36 k-points, 288-point k-mesh for the density of states, spin-polarised): 25 s on 16 vCPUs (AMD EPYC).", "r²SCAN+SOC single point with density of states (18 atoms, 36 k-points, 288-point k-mesh for the density of states): 96 s on 16 vCPUs (AMD EPYC).", "Together these used 9.5 vCPU-hours."]}}